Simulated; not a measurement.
{"formula": "NaP7", "space_group": "I4_1/acd", "property": "spin–orbit splittings at the band edges", "method": {"name": "r²SCAN with spin–orbit coupling", "program": "dft", "known_error": "In our tests on 11 semiconductors with no atom heavier than tellurium, r²SCAN's split-off energies were typically 5% under the measured ones (in Carrier and Wei, arXiv:cond-mat/0403409), while its gaps are usually too narrow, and its spin splittings have had only one test against measurement (Sakano et al., arXiv:1205.3005)."}, "notes": ["The bands, and so the gap, were made self-consistent with spin–orbit coupling, with no atom moved.", "The crystal has an inversion, which with time reversal keeps every level twofold, so no band's spins are split.", "Coordinates of k are in the reciprocal axes of the conventional cell.", "The remaining notes are on the crystal's structure and ground state.", "The gap in r²SCAN is typically 20 to 30% too narrow, by our tests."], "structure": {"origin_choice": 2, "cell": {"a": 14.336, "c": 14.903}, "sites": [["Na", "16f", 0.1154, 0.3654, 0.125], ["P", "16e", 0.4757, 0, 0.25], ["P", "32g", 0.0698, 0.0594, 0.3512], ["P", "32g", 0.0871, 0.0746, 0.0772], ["P", "32g", 0.1823, 0.0428, 0.9647]], "relaxed_in": "r²SCAN", "starting_structure": "a calculated one from the Materials Project"}, "values": {"r²SCAN_gap_without_the_coupling_eV": 1.97, "r²SCAN_gap_with_the_coupling_eV": 1.97, "valence_top_at": "near k = (0.17, 0.17, 0)", "conduction_bottom_at": "Γ", "valence_spin_splitting_meV": 0, "valence_spin_splitting_coefficient_α_eV_Å": 0, "conduction_spin_splitting_meV": 0, "conduction_spin_splitting_coefficient_α_eV_Å": 0}, "ground_state": {"method": "r²SCAN", "program": "dft", "energy_above_hull_meV_per_atom": 0, "magnetic_order": "none"}, "notes_on_the_results": {"notes": ["Without the coupling, neither edge is a threefold level that lies clear of the other bands, so no split-off energy is given."]}, "run_times": {"this_property": ["r²SCAN+SOC single point with band energies (64 atoms, 2×2×2 k-mesh, with a search for the band edges over many further k-points): 38 s on 16 vCPUs (AMD EPYC)."]}}